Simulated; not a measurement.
{"formula": "NbVSe5", "space_group": "P2_1/m", "property": "relaxed structure and formation energy", "method": {"name": "r²SCAN+rVV10", "program": "dft", "known_error": "On layered crystals in our tests, it missed measured formation enthalpies by 0.08 eV per atom and volumes by 1.9% on average. Its competing phases and elements may have used any of our builds. Put on one zero, their energies agreed within 0.13 meV per atom in nine of ten, but about one magnetic run in fifty ended in another state."}, "notes": ["The hull is built from a list of measured and predicted phases of these elements, in the same method. Most of those were relaxed by a learned potential and then loosely by DFT, which in a few left the potential's cell as it was.", "In our tests the cohesive energies of 22 transition metals missed by 0.4 eV per atom on average, and a compound carries its elements' errors in proportion.", "The states at the Fermi level are averaged over about 0.1 eV.", "A label such as Se1 counts that element's sites, in the structure's order.", "The formation energy is relative to bcc Nb, bcc V and trigonal Se.", "Our list of phases has no other structure of this formula, so none was compared.", "Without a U, r²SCAN+rVV10 can turn an insulating sulfide or selenide with moments into a metal, as r²SCAN did GaV₄S₈ in our tests, though most such metals had no gap in HSE06 either.", "r²SCAN+rVV10 can give a metal moments that are too large, or that the real one lacks, and can choose the wrong order."], "caution": "Some of these results are doubtful; see the notes after them.", "structure": {"cell": {"a": 9.221, "b": 3.509, "c": 10.412, "beta": 115.47}, "sites": [["Nb", "2e", 0.228, 0.25, 0.137], ["V", "2e", 0.9356, 0.25, 0.5945], ["Se", "2e", 0.2662, 0.25, 0.4119], ["Se", "2e", 0.5345, 0.25, 0.7423], ["Se", "2e", 0.6629, 0.25, -0.0076], ["Se", "2e", 0.8466, 0.25, 0.3388], ["Se", "2e", 0.9857, 0.25, 0.8637]], "relaxed_in": "r²SCAN+rVV10", "before_relaxation": {"source": "a guess, made by putting other elements into another crystal's structure, and relaxing or resizing it with learned potentials", "space_group": "P2_1/m", "cell": {"a": 9.792, "b": 3.528, "c": 10.345, "beta": 113.19}, "sites": [["Nb", "2e", 0.2122, 0.25, 0.1289], ["V", "2e", 0.9435, 0.25, 0.598], ["Se", "2e", 0.2455, 0.25, 0.4048], ["Se", "2e", 0.5685, 0.25, 0.7565], ["Se", "2e", 0.6785, 0.25, 0.002], ["Se", "2e", 0.855, 0.25, 0.3434], ["Se", "2e", 0.9859, 0.25, 0.8643]]}}, "values": {"formation_energy_eV_per_atom": -0.832, "energy_above_hull_meV_per_atom": 0, "cohesive_energy_eV_per_atom": 4.43, "band_gap_eV": 0.0, "states_at_fermi_level_per_eV_per_atom": 0.32, "unenhanced_sommerfeld_coefficient_mJ_per_K2_per_mol_of_atoms": 0.76, "density_g_per_cm3": 5.88, "volume_Å3_per_atom": 21.73, "magnetic_order": "ferromagnetic", "kind_of_order_is_decided_in_this_method": false, "net_moment_μB_per_formula_unit": 1.67, "dimensions_of_bonding": 2, "is_polar": false, "nearest_neighbours_Å": {"Se–Se": 2.35, "V–Se": 2.43, "Nb–Se": 2.64}, "neighbours": {"Nb": "8 Se at 2.64 to 2.76 Å", "V": "6 Se at 2.43 to 2.64 Å and 2 V at 3.22 Å [VSe₆ octahedron, angles 80 to 99°]", "Se1": "2 V at 2.54 Å and 1 Nb at 2.73 Å", "Se2 and Se3": "1 Se at 2.35 Å and 2 Nb at 2.66 Å", "Se4": "3 V (1 at 2.43 and 2 at 2.53 Å)", "Se5": "3 Nb (2 at 2.64 and 1 at 2.76 Å) and 1 V at 2.64 Å"}, "shortest_distances_of_other_pairs_Å": {"Nb–Nb": 3.51}, "lowest_mixture_of_other_formulas": [{"formula": "NbSe3", "space_group": "P2_1/m", "share_of_atoms": 0.419, "formation_energy_eV_per_atom": -0.801, "structure_is_from": "the Materials Project"}, {"formula": "V5Se8", "space_group": "C2/m", "share_of_atoms": 0.371, "formation_energy_eV_per_atom": -0.987, "structure_is_from": "the Materials Project"}, {"formula": "Nb2Se9", "space_group": "P-1", "share_of_atoms": 0.209, "formation_energy_eV_per_atom": -0.589, "structure_is_from": "the Materials Project"}], "energy_above_that_mixture_meV_per_atom": -7}, "notes_on_the_results": {"notes": ["DFT reaches this structure both by itself and after a learned potential has taken the relaxation's first steps. No distortion of lower symmetry was looked for, except any that an order of spins or orbitals brings, so the crystal may be unstable against one.", "Another state ties with parallel spins, which are shown by convention.", "Through its 8 Se, Nb shares faces with 2 Nb, edges with 2 Nb and 2 V, and a corner with 1 V. Through its 6 Se, V shares edges with 2 Nb and 4 V, and a corner with 1 Nb.", "The strongest bonds, judged by their lengths, form layers, and the shortest contact between those is Se–Se at 3.26 Å.", "The magnetic order is undecided, since the lowest states are too close to rank with confidence."]}, "run_times": {"relaxation_and_ground_state": ["The learned potential PET-OMat, first guess at the structure, which DFT may not use (14 atoms): 13 s on 4 vCPUs (AMD EPYC).", "r²SCAN+rVV10 single point, 2 runs (14 atoms, 36 k-points, spin-polarised): 21 to 23 s each on 4 vCPUs (AMD EPYC).", "r²SCAN+rVV10 single point, 21 runs (light settings): from 9 s (14 atoms, 120 k-points) to 1.8 min (56 atoms, 32 k-points, spin-polarised) on 16 vCPUs, summing to 9.2 min.", "r²SCAN+rVV10 relaxation, 7 runs (spin-polarised): from 17 s (14 atoms, 48 k-points, 6 steps) to 2.0 min (28 atoms, 168 k-points, 5 steps) on 16 vCPUs (AMD EPYC), summing to 5.0 min.", "r²SCAN+rVV10 single point with band energies (14 atoms, 336 k-points, bands at 220 k-points, spin-polarised): 83 s on 16 vCPUs (AMD EPYC).", "Together these used 4.2 vCPU-hours."]}}